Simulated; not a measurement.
{"formula": "LaNiIn4", "space_group": "Cmcm", "property": "core-level binding energy in X-ray photoemission", "of": {"line": "Ni 2p3/2"}, "method": {"name": "HSE06 without the valence electrons' spin–orbit coupling, with a core electron lifted to the Fermi level on one atom in a supercell of 48 atoms, and the valence electrons relaxed (ΔSCF)", "program": "dft", "known_error": "In our tests without moments, this calculation in HSE06 put 15 measured lines of elements past Ti too low by 0.4 to 2.8 eV, so only differences between one element's crystals should be set against measurements."}, "notes": ["The energies are the calculation's own, with no measured line to set their scale. In the supercell, the DFT code's search for a lower state of the electrons was off. Satellites, vibrations and surfaces are left out."], "structure": {"cell": {"a": 4.497, "b": 16.949, "c": 7.24}, "sites": [["La", "4c", 0, 0.3831, 0.25], ["Ni", "4c", 0, 0.7263, 0.25], ["In", "4a", 0, 0, 0], ["In", "4c", 0, 0.5768, 0.25], ["In", "8f", 0, 0.1899, 0.0495]], "relaxed_in": "r²SCAN", "starting_structure": "a measured one from the Crystallography Open Database"}, "values": {"binding_energy_from_the_fermi_level_eV": 850.24, "counted_from": "the Fermi level"}, "ground_state": {"method": "r²SCAN", "program": "dft", "energy_above_hull_meV_per_atom": 0, "magnetic_order": "none"}, "notes_on_the_results": {"notes": ["The same calculation in plain r²SCAN gives 855.67 eV. Part of that difference is the core's own, and alike in all of the element's crystals."]}, "run_times": {"this_property": ["HSE06 single point (12 atoms, 96 k-points): 61 s on 16 vCPUs (Intel Xeon).", "HSE06 ΔSCF core-level binding energy from a ground state and a spin-polarised core-hole run (48 atoms, 24 k-points): 76 min on 32 vCPUs (Intel Xeon).", "r²SCAN single point (12 atoms, 96 k-points): 19 s on 4 vCPUs (AMD EPYC).", "r²SCAN ΔSCF core-level binding energy from a ground state and a spin-polarised core-hole run (48 atoms, 24 k-points): 5.0 min on 16 vCPUs (AMD EPYC).", "Together these used 42 vCPU-hours."]}}